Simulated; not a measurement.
{"formula": "Ge3SiO8", "space_group": "P3_221", "property": "surface energy and band edges", "of": {"face": "(1 0 -1 0)", "termination": "O, with half a plane of Ge at 1.28 Å, 2 O at 1.68 Å and O at 2.62 Å beneath it as cut"}, "method": {"name": "r²SCAN on a slab", "program": "dft"}, "notes": ["The cut isn't flat, but goes round some atoms.", "The cut breaks 7.2 Ge–O (1.75 Å) bonds per nm², for the two new faces together.", "The slab is bare and stoichiometric. A learned potential (PET-OMat) chose its cut and starting positions, from which r²SCAN relaxed it, with its middle held.", "The remaining notes are on the crystal's structure and ground state.", "The gap in r²SCAN is typically 20 to 30% too narrow, by our tests."], "caution": "Some of these results are doubtful; see the notes after them.", "structure": {"cell": {"a": 9.944, "c": 5.6}, "sites": [["Ge", "3a", 0.2703, 0, "2/3"], ["Ge", "6c", 0.2274, 0.73, 0.0142], ["Si", "3a", 0.7774, 0, "2/3"], ["O", "6c", 0.0523, 0.7101, 0.109], ["O", "6c", 0.0579, 0.1987, 0.0944], ["O", "6c", 0.1476, 0.4494, 0.4339], ["O", "6c", 0.1943, 0.5485, 0.9233]], "relaxed_in": "r²SCAN", "starting_structure": "an ordered model of a disordered alloy, made by putting other elements into a structure from the Materials Project or the Crystallography Open Database and relaxing it with the learned potential PET-OMat", "slab": {"atoms": 72, "thickness_A": 17.2, "surface_cell": {"a": 5.6, "b": 9.94, "gamma": 90.0}}}, "values": {"surface_energy_J_per_m2": null, "ionisation_energy_eV": null, "electron_affinity_eV": null}, "ground_state": {"method": "r²SCAN", "program": "dft", "energy_above_hull_meV_per_atom": 51, "magnetic_order": "none"}, "notes_on_the_results": {"notes": ["More than 3.5 Å below the face, neighbouring atoms move 0.6 Å against each other as the slab relaxes, so it may no longer be a piece of this crystal. So its figures are unreliable, and none is given as a value."], "on_the_method": {"known_error": "None applies, since it gives no value."}}, "run_times": {"this_property": ["The learned potential PET-OMat, first guess at the structure, which DFT may not use (36 atoms): 11 s on 4 vCPUs (AMD EPYC).", "The learned potential PET-OMat, screening and relaxations of candidate slabs, 4 runs: from 2.5 min (at most 128 atoms, 1 face) to 14 min (at most 200 atoms, 5 faces) on 16 vCPUs, summing to 28 min.", "r²SCAN single point, 7 runs: from 24 s (108 atoms, 2 k-points, cell with vacuum) to 13 min (180 atoms, 24 k-points, cell with vacuum) on 16 vCPUs (AMD EPYC), summing to 24 min.", "r²SCAN single point, 5 runs: from 20 s (36 atoms, 36 k-points) to 2.8 min (36 atoms, 72 k-points) on 4 vCPUs, summing to 7.1 min.", "r²SCAN relaxation in a fixed cell, 4 runs (cell with vacuum): from 38 s (72 atoms, 4 k-points, 6 steps) to 2.8 min (180 atoms, 4 k-points, 8 steps) on 16 vCPUs (AMD EPYC), summing to 6.5 min.", "r²SCAN single point with band energies (180 atoms, 9 k-points, bands at 10 k-points, cell with vacuum): 5.8 min on 16 vCPUs (AMD EPYC).", "r²SCAN single point with band energies, 2 runs (36 atoms, bands at 1 k-point): 16 s (16 k-points) and 19 s (18 k-points) on 4 vCPUs (AMD EPYC).", "HSE06 single point with band energies (36 atoms, 16 k-points, bands at 1 k-point): 60 s on 16 vCPUs (AMD EPYC).", "HSE06 single point (108 atoms, 2 k-points, cell with vacuum): 69 min on 16 vCPUs (AMD EPYC).", "Together these used 36 vCPU-hours.", "These runs were for 4 cuts of its faces together."]}}